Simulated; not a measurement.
{"what": "The least recoil energy that knocks W off a surface, as in sputtering and in the ion step of plasma atomic layer etching", "surface": "bare W(110)", "kick": "It's given to the W atom, along the outward normal.", "series": "Other records change the material, its ending, the modifier, its coverage, the kicked atoms or the angle.", "method": "Born–Oppenheimer molecular dynamics in plane-wave PAW DFT, with r²SCAN in VASP, a cutoff of 400 eV and no dipole correction. It has a shifted 2×2 mesh, Gaussian smearing of 0.2 eV, whose free energy it follows, and the PAW file W.", "search": "The kicked atoms are given one common velocity, and the rest start still, at 0 K. Velocity Verlet moves them on VASP's forces, with no thermostat and a time step that keeps each move under about 0.1 Å. As bonds stretch, the electrons are solved again from spin-polarised starts, and a lower state is taken. A trial near the threshold then goes back to about where that state became the lower. The energy that it still gains is added to the outward motion of the kicked atoms and their ligands. A trial ends once the leading atom has turned back, or has come clear, with whatever it carries, by 2.5 Å more than the covalent radii's sum and at least 4 Å, or by 0.8 Å less once it's over the whole slab and pulled by under 0.2 eV/Å. One that does neither in 1.6 ps or 700 steps, or that nears the slab's next image, counts as not leaving. One that is clear counts as leaving if it has energy to spare. That is its kinetic energy along the normal, less the binding that remains and the numerical drift of the total energy, of which a hot molecule, or one with atoms that weren't kicked, is charged only its rise's share. The binding comes from the slab and the fragment calculated apart, each neutral and as it stands. Kicks are tried until one that takes it off and one that doesn't lie within 6%. That assumes that a stronger kick never does less, which can fail where the atom runs into others or can take them with it. Where that seemed likely, a weaker kick was tried too.", "limits": "This is one site and one direction, and counts only the first flight. What leaves is taken to be neutral, and the electrons stay in their lowest state that was found. Their total spin is free to change, which a real flight may be too quick for, and would then cost more. There are no vibrations, which would spread the threshold, and no spin–orbit coupling, which would lower it for a heavy open-shell atom. It isn't the ion energy at which sputtering begins, since an ion passes on only part of its energy, and that has to be turned outwards.", "check_against_measurements": "Three thresholds in r²SCAN were checked against electron-beam damage. A threshold's largest part is the energy to free an atom, which was checked by 24 elements' cohesive energies, without zero-point or spin–orbit terms. In r²SCAN those are a mean of 0.36 eV (6%) off, and the differences between elements 0.51 eV (25%), of which 94% have the right sign. The three thresholds meet the marks that were set beforehand, but those differences miss theirs, of 20%, so a comparison between elemental solids is rough. W's own cohesive energy is 8.06 eV, 9.4% under the measured one (Kittel, 2005).", "slab": "W₆₀, over 85 Å². The slab was cut from the bulk crystal, with 5 atomic layers. The lowest 2 are held at the bulk's places. Its lattice is r²SCAN+rVV10's, from our DFT code. Its free atoms were relaxed in r²SCAN in VASP, to a largest force of 0.04 eV/Å. The relaxation was local, and in this one cell, so it can miss a reconstruction of the real face.", "threshold_in_r²SCAN": {"eV": 10.7, "between_eV": [10.6, 11.18], "found": "where the spare energy vanishes, by interpolation", "the_W_leaves_just_above_it_as": "W", "ratio_to_the_frozen_removal_energy": 1.05}, "the_kicked_atoms": {"about": "In r²SCAN, before the kick. Bonds are judged by distance, up to 1.25 times the covalent radii's sum, but none is counted between a compound's cations, and only one for an H on a non-metal. Bader's charges scatter by about 0.1 e between like atoms.", "kicked_mass_Da": 183.8, "depth_of_the_W_under_the_highest_atom_Å": 0.0, "bonds_to_the_rest_Å": {"W–W": [2.66, 2.66, 2.74, 2.74, 2.74, 2.74, 3.1, 3.1, 3.16, 3.16]}, "Bader_charges_e": {"the_kicked_W": -0.06, "mean_of_the_atoms_that_hold_it": {"W": -0.01}}}, "frozen_removal_energy": {"about": "The energy to take the kicked atoms far away with every atom frozen, theirs and the slab's, as single points on the r²SCAN structure. The slab and the free atoms are each neutral, and each the lowest that a few starting spins led to. The other methods start from r²SCAN's electronic states, and only rVV10 has long-range dispersion. Nothing relaxes, so it's more than a desorption energy.", "eV": {"r²SCAN": 10.13, "r²SCAN+rVV10": 10.52, "PBEsol": 11.37, "RPBE": 9.48}, "the_methods": "agree that it costs energy", "spread_eV": 1.89, "spread_%_of_r²SCAN's": 18.7, "moments_in_r²SCAN_μB": {"free W": 6, "the slab that is left": 0.07}, "note": "That is r²SCAN's lowest state of the free atom, but the real one's has 4 unpaired electrons, by ASE's table."}, "trials_in_r²SCAN": [{"kick_eV": 10.6, "outcome": "W comes clear, but would fall back", "after_fs": 388, "steps_calculated": 78, "highest_rise_Å": 4.7, "kinetic_energy_along_the_normal_eV": 0.14, "binding_that_remains_eV": 0.19, "spare_eV": -0.06, "gained_by_changes_of_spin_state_eV": 0.01, "drift_of_the_total_energy_%_of_the_kick": 0.1}, {"kick_eV": 11.18, "outcome": "W leaves", "after_fs": 273, "steps_calculated": 60, "highest_rise_Å": 4.64, "kinetic_energy_along_the_normal_eV": 0.73, "binding_that_remains_eV": 0.19, "spare_eV": 0.52, "gained_by_changes_of_spin_state_eV": 0.01, "drift_of_the_total_energy_%_of_the_kick": 0.2}, {"kick_eV": 14.48, "outcome": "W leaves", "after_fs": 180, "steps_calculated": 55, "highest_rise_Å": 4.85, "kinetic_energy_along_the_normal_eV": 4.07, "binding_that_remains_eV": 0.17, "spare_eV": 3.88, "gained_by_changes_of_spin_state_eV": 0.03, "drift_of_the_total_energy_%_of_the_kick": 0.1}], "the_slowest_flight_that_left": {"about": "In r²SCAN, after the kick of 11.18 eV. The rise, the kinetic energy and the pull are along the normal, for the centre of mass of the kicked atoms with any ligands that hung on them, less any that have broken away. Their moment is that within the PAW spheres, which hold only part of it.", "columns": ["fs", "rise_Å", "kinetic_energy_eV", "the_cell's_potential_energy_eV", "pull_back_eV_per_Å", "moment_μB"], "rows": [[15.94, 0.54, 10.0, 1.18, 3.58, 0.0], [33.28, 1.07, 8.29, 2.85, 3.05, 1.46], [49.12, 1.52, 6.75, 4.32, 3.87, 2.05], [70.85, 2.05, 4.85, 6.16, 3.22, 3.44], [96.8, 2.58, 3.26, 7.79, 2.71, 3.91], [123.11, 3.02, 2.2, 8.88, 2.03, 4.16], [159.03, 3.51, 1.41, 9.58, 1.24, 4.36], [207.03, 4.03, 0.95, 9.81, 0.56, 4.49], [261.03, 4.54, 0.75, 10.15, 0.24, 4.54]], "hardest_pull_eV_per_Å": 3.94, "at_a_rise_of_Å": 1.61, "as_W_comes_clear": {"angle_from_the_normal_deg": 0, "kinetic_energy_of_its_sideways_motion_eV": 0.0, "kinetic_energy_of_the_slab_eV": 0.26, "largest_move_of_an_atom_of_the_slab_Å": 0.14}}, "least_energy_of_a_particle_that_could_give_the_kick": {"about": "By the kinematics of one elastic head-on collision, from the r²SCAN threshold. They hold only for one direct hit from behind the atom, as by an electron that has crossed a thin foil, and aren't thresholds for a plasma's ions.", "an_ion_eV": {"He": 128.0, "Ne": 29.9, "Ar": 18.2, "Kr": 12.4, "Xe": 11.0}, "an_electron_keV": 572.0}, "tests_of_the_method": {"The frozen removal energy in r²SCAN on a shifted 4×4 mesh": {"eV": 10.24, "difference_eV": 0.11, "difference_%": 1.1}}, "structure": {"about": "In Å, with atoms counted from 0.", "cell": [[10.485, 0.0, 0.0], [-3.813, 8.088, 0.0], [0.0, 0.0, 22.9]], "symbols": ["W", "W", "W", "W", "W", "W", "W", "W", "W", "W", "W", "W", "W", "W", "W", "W", "W", "W", "W", "W", "W", "W", "W", "W", "W", "W", "W", "W", "W", "W", "W", "W", "W", "W", "W", "W", "W", "W", "W", "W", "W", "W", "W", "W", "W", "W", "W", "W", "W", "W", "W", "W", "W", "W", "W", "W", "W", "W", "W", "W"], "positions": [[-0.477, 4.718, 2.0], [0.0, 7.414, 2.0], [1.43, 0.674, 2.0], [1.906, 3.37, 2.0], [2.383, 6.066, 2.0], [4.289, 2.022, 2.0], [4.766, 4.718, 2.0], [5.242, 7.414, 2.0], [6.672, 0.674, 2.0], [7.149, 3.37, 2.0], [-2.86, 6.066, 2.0], [-0.953, 2.022, 2.0], [0.953, 5.392, 4.235], [5.242, 0.0, 4.235], [2.86, 1.348, 4.235], [3.336, 4.044, 4.235], [3.813, 6.74, 4.235], [5.719, 2.696, 4.235], [6.196, 5.392, 4.235], [0.0, 0.0, 4.235], [8.102, 1.348, 4.235], [-1.906, 4.044, 4.235], [-1.43, 6.74, 4.235], [0.477, 2.696, 4.235], [2.383, 6.066, 6.472], [6.672, 0.674, 6.472], [4.289, 2.022, 6.472], [4.766, 4.718, 6.472], [5.242, 7.414, 6.472], [7.149, 3.37, 6.472], [-2.859, 6.066, 6.472], [1.43, 0.674, 6.472], [-0.953, 2.022, 6.472], [-0.477, 4.718, 6.472], [0.0, 7.414, 6.472], [1.906, 3.37, 6.472], [3.812, 6.741, 8.711], [8.101, 1.349, 8.711], [5.718, 2.697, 8.711], [6.195, 5.393, 8.711], [-0.001, 0.001, 8.711], [-1.907, 4.045, 8.711], [-1.43, 6.741, 8.711], [2.859, 1.349, 8.711], [0.476, 2.697, 8.711], [0.953, 5.393, 8.711], [5.242, 0.001, 8.711], [3.335, 4.045, 8.711], [5.242, 7.414, 10.854], [-0.954, 2.022, 10.854], [7.148, 3.37, 10.854], [-2.86, 6.066, 10.854], [1.429, 0.674, 10.854], [-0.477, 4.718, 10.854], [0.0, 7.414, 10.854], [4.289, 2.022, 10.854], [1.906, 3.37, 10.854], [2.382, 6.066, 10.854], [6.672, 0.674, 10.854], [4.765, 4.718, 10.854]], "held_atoms": [0, 1, 2, 3, 4, 5, 6, 7, 8, 9, 10, 11, 12, 13, 14, 15, 16, 17, 18, 19, 20, 21, 22, 23], "kicked_atoms": [48], "direction_of_the_kick": [0, 0, 1], "moves_of_over_0.2_Å_by_the_end_of_the_trial_at_11.18_eV": {"W 48": [0.0, 0.0, 4.64]}}, "run_times": ["r²SCAN relaxation in VASP (60 atoms): 837 s on 32 vCPUs (AMD EPYC).", "single point in VASP (r²SCAN), 7 runs (59 to 60 atoms): 287 to 1,285 s each on 32 vCPUs (AMD EPYC, Intel Xeon).", "single points of a free atom or molecule in VASP, in several spin states (r²SCAN) (1 atoms): 588 s on 16 vCPUs (AMD EPYC).", "a leg of a r²SCAN trajectory in VASP, 6 runs (60 atoms): 1,569 to 4,769 s each on 32 vCPUs (AMD EPYC, Intel Xeon).", "single points in VASP (r²SCAN, r²SCAN+rVV10, PBEsol, RPBE), 2 runs (59 to 60 atoms): 270 to 324 s each on 32 vCPUs (AMD EPYC, Intel Xeon).", "single points of a free atom or molecule in VASP, in several spin states (r²SCAN, r²SCAN+rVV10, PBEsol, RPBE) (1 atoms): 1,094 s on 16 vCPUs (AMD EPYC).", "r²SCAN single point in VASP, with Bader's charges by critic2 (60 atoms): 194 s on 32 vCPUs (AMD EPYC)."]}